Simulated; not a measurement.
{"formula": "BaSrGa4O8", "space_group": "P-31m", "property": "phonon spectrum", "method": {"name": "harmonic phonons by finite displacements in r²SCAN", "program": "Our DFT code for the forces and phonopy 4.13 for the interpolation, with our own scripts for the force constants and sums", "known_error": "In our tests of r²SCAN, 11 of 136 crystals with a measured structure had an imaginary mode, and in 7 crystals whose lowest mode was at 20i to 73i cm⁻¹, VASP's lay within 9 cm⁻¹ of it."}, "notes": ["The force constants are from frozen waves at 4 distinct wavevectors, on a superlattice that is at least 10 Å across.", "The LO–TO splitting is from Born charges and ε∞ found by perturbation theory in our DFT code with r²SCAN.", "The optical frequencies at Γ are without the shift of the longitudinal modes.", "The zone's boundary is listed only where a wave doubles the cell.", "The dispersion's lines are in the reciprocal axes of the conventional cell, and run from Γ up to the wave that doubles the primitive cell. A point with * is interpolated, which is least sure for the lowest branches, and can make a real mode imaginary. At ζ = 0 the longitudinal modes have their shift for that direction.", "A negative frequency is an imaginary one.", "The remaining notes are on the crystal's structure and ground state.", "The gap in r²SCAN is typically 20 to 30% too narrow, by our tests."], "caution": "Some of these results are doubtful; see the notes after them.", "structure": {"cell": {"a": 5.382, "c": 8.126}, "sites": [["Ba", "1a", 0, 0, 0], ["Sr", "1b", 0, 0, 0.5], ["Ga", "4h", "1/3", "2/3", 0.2246], ["O", "2c", "1/3", "2/3", 0], ["O", "6k", 0.345, 0, 0.2909]], "relaxed_in": "r²SCAN", "starting_structure": "a calculated one from the Open Quantum Materials Database"}, "values": {"has_imaginary_modes": true, "most_imaginary_frequency_cm-1": -33, "most_imaginary_at": "Γ", "highest_frequency_cm-1": 891, "optical_frequencies_at_gamma_cm-1": [-33, -33, 87, 87, 99, 99, 102, 128, 128, 137, 176, 176, 186, 235, 235, 245, 257, 258, 258, 275, 275, 275, 304, 304, 347, 493, 529, 529, 537, 537, 576, 654, 654, 655, 655, 676, 712, 814, 854], "highest_longitudinal_frequency_at_gamma_cm-1": 891, "frequencies_at_zone_boundary_cm-1": {"A": [-21, -21, 53, 53, 63, 63, 79, 112, 112, 113, 113, 119, 146, 166, 181, 181, 244, 244, 247, 247, 262, 271, 274, 274, 306, 306, 316, 333, 530, 530, 536, 536, 567, 577, 654, 654, 655, 655, 678, 709, 814, 891], "L": [36, 59, 62, 80, 83, 102, 105, 106, 107, 126, 127, 149, 156, 170, 181, 196, 200, 215, 221, 234, 234, 268, 275, 278, 291, 301, 318, 353, 500, 528, 536, 536, 560, 602, 641, 641, 676, 684, 706, 717, 829, 844], "M": [39, 59, 60, 79, 87, 90, 97, 113, 114, 135, 139, 141, 165, 168, 183, 198, 208, 208, 212, 231, 238, 238, 275, 280, 291, 317, 320, 350, 503, 526, 528, 543, 558, 606, 641, 641, 672, 679, 716, 726, 826, 838]}, "dispersion_cm-1": {"(ζ, 0, 0)": {"ζ = 0": [-33, 0, 0, 0, 73, 87, 87, 99, 99, 102, 128, 137, 157, 176, 176, 186, 235, 245, 257, 258, 258, 269, 275, 275, 283, 304, 304, 347, 493, 529, 537, 537, 576, 576, 654, 655, 655, 676, 712, 728, 814, 854], "ζ = 1/4*": [9, 44, 52, 71, 83, 92, 96, 113, 114, 121, 131, 136, 145, 153, 173, 198, 223, 230, 232, 240, 252, 265, 276, 277, 286, 313, 314, 344, 498, 529, 537, 547, 549, 597, 647, 648, 662, 678, 715, 726, 818, 848], "ζ = 1/2": [39, 59, 60, 79, 87, 90, 97, 113, 114, 135, 139, 141, 165, 168, 183, 198, 208, 208, 212, 231, 238, 238, 275, 280, 291, 317, 320, 350, 503, 526, 528, 543, 558, 606, 641, 641, 672, 679, 716, 726, 826, 838]}, "(ζ, ζ, 0)": {"ζ = 0": [-33, 0, 0, 0, 73, 87, 87, 99, 99, 102, 128, 137, 157, 176, 176, 186, 235, 245, 257, 258, 258, 269, 275, 275, 283, 304, 304, 347, 493, 529, 537, 537, 576, 576, 654, 655, 655, 676, 712, 728, 814, 854], "ζ = 1/3*": [7, 55, 55, 80, 83, 83, 100, 100, 134, 137, 140, 150, 150, 176, 184, 184, 199, 199, 218, 241, 241, 252, 269, 269, 294, 314, 314, 357, 515, 515, 532, 532, 564, 613, 637, 640, 677, 677, 721, 721, 832, 832], "ζ = 1/2": [39, 59, 60, 79, 87, 90, 97, 113, 114, 135, 139, 141, 165, 168, 183, 198, 208, 208, 212, 231, 238, 238, 275, 280, 291, 317, 320, 350, 503, 526, 528, 543, 558, 606, 641, 641, 672, 679, 716, 726, 826, 838]}, "(0, 0, ζ)": {"ζ = 0": [-33, -33, 0, 0, 0, 87, 87, 99, 99, 116, 128, 128, 137, 176, 176, 205, 235, 235, 245, 258, 258, 275, 275, 275, 302, 304, 304, 347, 529, 529, 537, 537, 569, 576, 654, 654, 655, 655, 676, 712, 814, 891], "ζ = 1/4*": [-27, -27, 30, 30, 52, 76, 76, 107, 107, 117, 120, 120, 141, 179, 179, 186, 238, 238, 254, 254, 256, 273, 274, 274, 305, 305, 307, 341, 529, 529, 537, 537, 568, 577, 654, 654, 655, 655, 677, 710, 814, 891], "ζ = 1/2": [-21, -21, 53, 53, 63, 63, 79, 112, 112, 113, 113, 119, 146, 166, 181, 181, 244, 244, 247, 247, 262, 271, 274, 274, 306, 306, 316, 333, 530, 530, 536, 536, 567, 577, 654, 654, 655, 655, 678, 709, 814, 891]}}, "density_of_states": {"bin_width_cm-1": 50, "percent_of_modes": [3, 12, 14, 9, 10, 11, 6, 1, 0, 0, 9, 3, 6, 6, 4, 0, 4, 1], "percent_imaginary": 0.3}, "mean_frequency_cm-1": null, "zero_point_energy_meV_per_atom": null, "vibrational_entropy_J_per_K_mol_atoms": null, "isochoric_heat_capacity_J_per_K_mol_atoms": null}, "ground_state": {"method": "r²SCAN", "program": "our DFT code", "energy_above_hull_meV_per_atom": 15, "magnetic_order": "none"}, "notes_on_the_results": {"notes": ["There are imaginary modes at 2 of the 4 wavevectors that were calculated. The lowest calculated mode is 33i cm⁻¹ at Γ. It has 67% of its kinetic energy on O and 31% on Ba, and moves the atoms mostly perpendicular to c. O moves furthest. So the crystal would distort at 0 K, unless zero-point motion prevents it. Heat can make such a structure stable, which harmonic phonons can't show.", "The sums over the modes don't count as values, since they need every mode to be real. With every imaginary mode, which is 0.3% of all, taken as a real one of the same size, the sums over the zone give a mean frequency of 333 cm⁻¹, a zero-point energy of 62.0 meV per atom, and at 298 K an entropy of 24.3 and a heat capacity of 19.4 J/(K·mol of atoms). The lowest gap in the spectrum runs from 320 to 333 cm⁻¹.", "The remaining notes are on the crystal's structure and ground state.", "The crystal lies 15 meV per atom above another structure of this formula, one from OQMD in space group Imm2."]}, "run_times": {"this_property": ["Our DFT code, r²SCAN single point, 13 runs (14 atoms, 96 k-points): 7 to 15 s each on 4 vCPUs (AMD EPYC), summing to 3.1 min.", "Our DFT code, r²SCAN single point, 32 runs (28 atoms, 48 k-points): 14 to 44 s each on 16 vCPUs (Intel Xeon), summing to 13 min.", "Our DFT code, r²SCAN DFPT permittivity and Born charges with their ground state (14 atoms, 48 k-points, further k-points of its own for the field's response): 17 s on 16 vCPUs (Intel Xeon).", "phonopy, phonon spectrum and thermal properties from given force constants (14 atoms): 5 s on 4 vCPUs (AMD EPYC).", "phonopy, phonon density of states from given force constants (14 atoms): 2 s on 4 vCPUs (AMD EPYC).", "phonopy, phonon dispersion from given force constants (14 atoms): 1 s on 4 vCPUs (AMD EPYC).", "Together these used 3.8 vCPU-hours."]}}